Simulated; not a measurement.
{"formula": "Tl3NpSb2Te6", "space_group": "C2/m", "property": "orbital make-up of the electronic states", "method": {"name": "r²SCAN+rVV10, with Löwdin's projections of the states", "program": "our DFT code", "known_error": "In our tests on 61 crystals, our DFT code and VASP agreed within 0.05 eV on a centre and 1 point on a share nine times in ten, but another choice of orbitals often changes a share by 10 to 60% of itself, and typically moves a centre by 0.1 eV, or by 0.3 for an early metal's d and 0.7 for a metal's p."}, "notes": ["Our DFT code projects the states on free atoms' orbitals, made orthogonal by Löwdin's method, and our own script averages over energy, so counts and shares are approximate.", "A shell's centre is the mean energy of the middle 80% of its filled states, over all its element's atoms, and its marks are the means around their 10% and 90% points. Its count includes its share of the bonds, so a formally empty shell has one too.", "In reality the 5f states of Np are much changed by spin–orbit coupling and by correlation, which are left out, so their figures are only a rough guide.", "The shares of the highest filled and the lowest empty state are means over any states that are degenerate with them. Those within 0.3 eV can differ, since a flatter band nearby can outweigh that state.", "The rest of the states lies in shells that aren't named, such as most elements' outer s, or in no orbital, as between the atoms. Most metals' empty p shells aren't projected on, so their neighbours' counts and shares take in part of that weight.", "The d shell of Np is wide enough to take in part of the neighbours' states, so its weight in the filled states can be too high.", "These states are calculated without spin–orbit coupling, which would split Sb 5p, Te 5p and Tl 6p, and could mix or swap the make-up of the band edges.", "The remaining notes are on the crystal's structure and ground state.", "A partly filled 5f shell has several states in r²SCAN, and a calculation can end in one that is up to 0.1 eV per atom above the lowest, with another gap and another ranking of the magnetic orders.", "The ground state's moments on neptunium are the spins alone, without the orbital moments that spin–orbit coupling brings. The real moments on neptunium, and their order, may be quite different, or they may vanish.", "The ground state's band edges weren't searched for again with spin–orbit coupling, so its gap with that may be too wide. The ground state's two gaps alone don't show whether spin–orbit coupling has inverted the bands.", "With moments on an open 5f shell, the gap in r²SCAN+rVV10 was typically one to two thirds of HSE06's in our tests, both without spin–orbit coupling, which may narrow them.", "With spin–orbit coupling a gap in r²SCAN+rVV10 is usually too narrow, unless the bands are inverted, so it needn't be nearer the real one than the gap without.", "r²SCAN+rVV10 can choose the wrong magnetic order, or give one to a crystal that really has none."], "caution": "The crystal's structure or ground state is in some doubt; see the notes after the results.", "values": {"filled_shells": {"Tl 6s": {"electrons_per_atom": 1.9, "centre_eV": -5.11, "lower_mark_eV": -6.3, "upper_mark_eV": -1.2}, "Tl 6p": {"electrons_per_atom": 1.1, "centre_eV": null, "lower_mark_eV": null, "upper_mark_eV": -1.2}, "Np 6d": {"electrons_per_atom": 2.0, "centre_eV": null, "lower_mark_eV": null, "upper_mark_eV": -0.9}, "Np 5f": {"electrons_per_atom": 4.2, "centre_eV": -0.68, "lower_mark_eV": -1.5, "upper_mark_eV": -0.3}, "Sb 5s": {"electrons_per_atom": 1.9, "centre_eV": -8.84, "lower_mark_eV": -12.2, "upper_mark_eV": -1.7}, "Sb 5p": {"electrons_per_atom": 2.6, "centre_eV": null, "lower_mark_eV": null, "upper_mark_eV": -2.2}, "Te 5s": {"electrons_per_atom": 1.7, "centre_eV": -10.98, "lower_mark_eV": -12.1, "upper_mark_eV": -7.8}, "Te 5p": {"electrons_per_atom": 4.3, "centre_eV": -2.39, "lower_mark_eV": -5.2, "upper_mark_eV": -0.9}}, "shares_within_0.3_eV_of_the_valence_band_top_percent": {"Np 5f": 48, "Te 5p": 34, "Tl 6s": 7, "Sb 5p": 4, "Tl 6p": 4, "Np 6d": 1, "Te 5s": 1, "Sb 5s": 1, "the rest": 1}, "shares_within_0.3_eV_of_the_conduction_band_bottom_percent": {"Tl 6p": 36, "Sb 5p": 31, "Te 5p": 12, "Te 5s": 9, "Np 5f": 7, "Np 6d": 1, "Tl 6s": 1, "the rest": 4}, "shares_of_the_highest_filled_state_percent": {"Te 5p": 49, "Np 5f": 18, "Sb 5p": 14, "Tl 6s": 11, "Tl 6p": 4, "Te 5s": 3, "the rest": 1}, "shares_of_the_lowest_empty_state_percent": {"Tl 6p": 45, "Sb 5p": 28, "Te 5s": 14, "Te 5p": 6, "Np 5f": 5, "the rest": 3}}, "structure": {"cell": {"a": 7.739, "b": 13.382, "c": 8.352, "beta": 107.95}, "sites": [["Tl", "2a", 0, 0, 0], ["Tl", "4g", 0, 0.3372, 0], ["Np", "2d", 0, 0.5, 0.5], ["Sb", "4h", 0, 0.1663, 0.5], ["Te", "4i", 0.2318, 0, 0.7163], ["Te", "8j", 0.2439, 0.3302, 0.7209]], "relaxed_in": "r²SCAN+rVV10", "starting_structure": "a calculated one from the Alexandria database"}, "ground_state": {"method": "r²SCAN+rVV10", "program": "our DFT code", "energy_above_hull_meV_per_atom": 10, "magnetic_order": "antiferromagnetic", "kind_of_order_is_decided_in_this_method": false}, "notes_on_the_results": {"notes": ["Part of Tl 6p lies far down, among the s bands, which pull its lower mark down to −11.3 eV, and can pull its centre too, which comes out at −4.03 eV, so neither is given as a value.", "Part of Np 6d lies far down, among the s bands, which pull its lower mark down to −11.0 eV, and can pull its centre too, which comes out at −3.36 eV, so neither is given as a value.", "Part of Sb 5p lies far down, among the s bands, which pull its lower mark down to −8.9 eV, and can pull its centre too, which comes out at −3.91 eV, so neither is given as a value.", "Energies are from the valence-band top, and states are counted down to −12 eV, or −17 for Tl 6s, Tl 6p, Np 6d, Sb 5s, Sb 5p, Te 5s and Te 5p. A shell may have gaps between its marks, so its centre is a mean and needn't be a level. Weight in a distant band can pull a mark far out, and the centre too.", "The remaining notes are on the crystal's structure and ground state.", "Its orders lie further apart than couplings of spins could put them, mostly by their fillings of the 5f orbitals, so the order is in doubt."]}, "run_times": {"this_property": ["Our DFT code, r²SCAN+rVV10 single point with density of states (24 atoms, 48 k-points, 280-point k-mesh for the density of states, spin-polarised): 8.9 min on 16 vCPUs (AMD EPYC)."]}}